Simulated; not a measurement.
{"formula": "Ni2Zn", "space_group": "Pnma", "property": "plasma frequency and Fermi velocity", "method": {"name": "r²SCAN", "program": "The DFT code and BoltzTraP2 26.3.1", "known_error": "In our tests on 28 metals, its plasma frequencies missed the measured ones by 13% in the median and were mostly too high, most of all in the magnets Fe and FeSn, at 1.7 and 2.6 times the measured."}, "notes": ["BoltzTraP2 interpolated the bands from 665 irreducible k-points. The sums over the Fermi surface are at 300 K, without spin–orbit coupling. The plasma frequency is Drude's, unscreened. All electrons are taken to have one mean free path λ, which isn't calculated. Correlations that make electrons heavier are left out.", "These are the figures of the magnetic order that is given, and can change much with that order."], "caution": "The crystal's structure or ground state is in some doubt; see the notes after the results.", "values": {"plasma_frequency_eV": 3.99, "rms_fermi_velocity_1e5_m_per_s": 3.64, "resistivity_times_mean_free_path_1e-16_ohm_m2": 13.0, "lowest_plasma_frequency_eV": 3.53, "highest_plasma_frequency_eV": 4.35, "resistivity_times_mean_free_path_along_best_axis_1e-16_ohm_m2": 12.0, "resistivity_times_mean_free_path_along_worst_axis_1e-16_ohm_m2": 14.6, "spin_polarisation_of_current_percent": 40}, "structure": {"cell": {"a": 4.993, "b": 3.607, "c": 7.443}, "sites": [["Ni", "4c", 0.1102, 0.25, 0.2493], ["Ni", "4c", 0.1301, 0.25, 0.5806], ["Zn", "4c", 0.1371, 0.25, 0.9108]], "relaxed_in": "r²SCAN", "starting_structure": "a calculated one from the Alexandria database"}, "ground_state": {"method": "r²SCAN", "program": "dft", "energy_above_hull_meV_per_atom": 29, "magnetic_order": "ferromagnetic"}, "notes_on_the_results": {"notes": ["The plasma frequency is 4.35 eV along c, 4.05 along a and 3.53 along b, with a root mean square of 3.99.", "The resistivity times λ is 12.0 × 10⁻¹⁶ Ω m² along a, 12.5 along c and 14.6 along b, with a harmonic mean of 13.0.", "The mean plasma frequency is 3.35 eV for the majority spin and 2.18 eV for the minority spin, which add in squares. In these sums the two spins have 0.18 and 0.34 states per eV and atom, with root-mean-square velocities of 5.16 and 2.46 × 10⁵ m/s. With one relaxation time, the current's spin polarisation is 40%, in favour of the majority spin.", "The remaining notes are on the crystal's structure and ground state.", "DFT often gives a metal weak moments that the real one lacks, so this one's may not be real."]}, "run_times": {"this_property": ["r²SCAN single point with band energies, 6 runs (12 atoms, 700 k-points, spin-polarised): from 21 s (bands at 272 k-points) to 80 s (bands at 333 k-points) on 16 vCPUs, summing to 4.3 min.", "BoltzTraP2, band interpolation and Boltzmann transport, 3 runs (12 atoms, 21 bands): from 16 s (108 irreducible k-points) to 19 s (665 irreducible k-points) on 4 vCPUs (AMD EPYC), summing to 53 s.", "Together these used 72 vCPU-minutes."]}}